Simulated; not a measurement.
{"formula": "CaAg6F8", "space_group": "R-3", "property": "band gap", "method": {"name": "HSE06, without phonons or spin–orbit coupling, but for the values that name the coupling", "program": "dft", "known_error": "In our tests on 80 compounds of Cu or Ag, HSE06 missed the measured gap by 0.35 eV on average, and was usually too narrow."}, "notes": ["HSE06's band edges were sought on its k-mesh, at points where the ground state's bands lie at or near their edges, and where its own levels pointed to a narrower gap. So a place that symmetry doesn't fix is usually taken from those bands, and is only rough.", "The change that spin–orbit coupling makes to the gap is from HSE06 made self-consistent with it.", "Coordinates of k are in the reciprocal axes of the conventional cell."], "values": {"band_gap_eV": 2.47, "gap_type": "indirect, but nearly direct", "valence_top_at": "near k = (0.4, −0.07, 0.12)", "conduction_bottom_at": "Γ", "least_direct_gap_eV": 2.49, "least_direct_gap_at": "Γ", "band_gap_with_spin_orbit_eV": 2.36, "gap_type_with_spin_orbit": "direct", "valence_top_with_spin_orbit_at": "Γ", "least_direct_gap_with_spin_orbit_eV": 2.36}, "structure": {"cell": {"a": 9.761, "c": 7.941}, "sites": [["Ag", "18f", -0.006, 0.2221, 0.3642], ["Ca", "3a", 0, 0, 0], ["F", "6c", 0, 0, 0.3049], ["F", "18f", 0.0472, 0.8031, 0.1074]], "relaxed_in": "r²SCAN", "starting_structure": "a calculated one from the Alexandria database"}, "ground_state": {"method": "r²SCAN", "program": "dft", "energy_above_hull_meV_per_atom": 63, "band_gap_eV": 1.16, "magnetic_order": "none"}, "notes_on_the_results": {"notes": ["At their nearest, the two edges' k-points lie 0.29 Å⁻¹ apart."]}, "run_times": {"this_property": ["HSE06 single point with band energies, 2 runs (15 atoms): 38 s (4×4×4 k-mesh, bands at 1 k-point) and 45 s (80 k-points, bands at 3 k-points) on 16 vCPUs (AMD EPYC).", "r²SCAN+SOC single point with band energies (15 atoms, 28 k-points, with a search for the band edges over many further k-points): 57 s on 16 vCPUs (AMD EPYC).", "HSE06+SOC single point with band energies (15 atoms, 4×4×4 k-mesh, bands at 1 k-point): 2.8 min on 32 vCPUs (AMD EPYC).", "Together these used 2.1 vCPU-hours."]}}